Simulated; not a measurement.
{"formula": "C10H20O2Si", "space_group": "P-1", "property": "refractive index and optical absorption", "method": {"name": "r²SCAN+rVV10 by independent particles, moved to HSE06's gap, without excitons, local fields, phonons or spin–orbit coupling", "program": "dft", "known_error": "In our tests on three crystals of molecules or rare-gas atoms the refractive index was 6 to 9% too high, partly because their relaxed cells are denser than the measured ones."}, "notes": ["The onsets rest on HSE06's gap, which is too narrow in such crystals, and leave out excitons, which lower a real edge and so take back much of that error, or reverse it. In our two tests, that gap lay 0.3 and 0.4 eV above the measured edge of absorption.", "The remaining notes are on the crystal's structure and ground state.", "In a crystal of molecules, the gap in r²SCAN+rVV10 was typically 35 to 45% narrower than by G₀W₀ in our tests."], "structure": {"cell": {"a": 5.038, "b": 9.949, "c": 11.018, "alpha": 107.26, "beta": 97.96, "gamma": 97.78}, "sites": [["H", "2i", 0.0598, 0.0232, 0.3517], ["H", "2i", 0.0592, 0.3978, 0.6083], ["H", "2i", 0.1041, 0.8456, 0.4511], ["H", "2i", 0.0964, 0.8974, 0.972], ["H", "2i", 0.1987, 0.4663, 0.9416], ["H", "2i", 0.2095, -0.0172, 0.2138], ["H", "2i", 0.2318, 0.2703, 0.3896], ["H", "2i", 0.1913, 0.7033, 0.7155], ["H", "2i", 0.25, 0.0991, 0.8954], ["H", "2i", 0.2214, 0.5734, 0.4878], ["H", "2i", 0.208, 0.7294, 0.2037], ["H", "2i", 0.3622, 0.2214, 0.2462], ["H", "2i", 0.3173, 0.1986, 0.5691], ["H", "2i", 0.3506, 0.8273, 0.5714], ["H", "2i", 0.3703, -0.0166, 0.7693], ["H", "2i", 0.4401, 0.3883, 0.0681], ["H", "2i", 0.4129, 0.8634, 0.9316], ["H", "2i", 0.4775, 0.5297, 0.3239], ["H", "2i", 0.4634, 0.3123, 0.8044], ["H", "2i", 0.5117, 0.9262, 0.3832], ["Si", "2i", 0.0683, 0.4147, 0.1625], ["C", "2i", 0.0714, 0.047, 0.2617], ["C", "2i", 0.0537, 0.7381, 0.7831], ["C", "2i", 0.1771, 0.2085, 0.2866], ["C", "2i", 0.1642, 0.625, 0.4157], ["C", "2i", 0.2099, 0.9903, 0.8271], ["C", "2i", 0.2085, 0.8738, 0.892], ["C", "2i", 0.2701, 0.789, 0.4675], ["C", "2i", 0.2915, 0.5676, 0.2943], ["C", "2i", 0.3825, 0.7016, 0.2566], ["C", "2i", 0.4848, 0.8175, 0.3881], ["O", "2i", 0.211, 0.54, 0.8985], ["O", "2i", 0.2398, 0.364, 0.0434]], "relaxed_in": "r²SCAN+rVV10", "starting_structure": "a measured one from the Crystallography Open Database"}, "values": {"refractive_index_at_long_wavelengths": 1.61, "electronic_permittivity": 2.59, "refractive_index_at_589_nm": 1.62, "refractive_index_at_589_nm_by_polarisation": {"at 25° from c": 1.61, "at 32° from a": 1.62, "at 29° from b": 1.63}, "birefringence_at_long_wavelengths": 0.018, "birefringence_at_589_nm": 0.019, "abbe_number": 67, "onset_of_direct_absorption_at_1_per_μm_eV": 6.93, "onset_above_band_gap_eV": 0.18, "onset_of_direct_absorption_at_10_per_μm_eV": 8.49, "direct_absorption_at_589_nm_per_μm": 0, "efficiency_of_an_ideal_solar_cell_0.5_μm_thick_by_direct_absorption_percent": 0.0}, "ground_state": {"method": "r²SCAN+rVV10", "program": "dft", "energy_above_hull_meV_per_atom": 123, "magnetic_order": "none"}, "notes_on_the_results": {"notes": ["Every transition is moved up by 1.04 eV, which makes the least direct gap 6.82 eV, as in HSE06. The band gap in HSE06 is 6.75 eV, and without phonons nothing is absorbed between the two.", "The transition across r²SCAN+rVV10's least direct gap, at Γ, is weak: its Kane energy 2|p|²/m is 0.44 eV, as a mean over polarisations. The first transition at that point whose mean Kane energy is 1 eV or more lies 1.73 eV higher.", "Some polarisation reaches 1 per μm at 6.83 eV, and at 7.75 eV all of them do, a spread of 0.92 eV. The first polarisation lies nearly perpendicular to the ac plane and the last at 32° from a, 62° apart.", "Up to 14 eV, the mean ε₂, smoothed by 0.1 eV, has a peak of 4.0 at 13.2 eV.", "The remaining notes are on the crystal's structure and ground state.", "Its volume ends 11% smaller and its cell's c ends 7% shorter than in the measured structure from which it began. The calculation leaves out thermal and zero-point expansion."]}, "run_times": {"this_property": ["HSE06 single point with band energies (66 atoms, 16 k-points, bands at 5 k-points): 37 s on 32 vCPUs (Intel Xeon).", "r²SCAN+rVV10 single point with independent-particle optics (66 atoms, 48 k-points, 223 bands, k·p interpolation between the k-points): 74 s on 16 vCPUs (AMD EPYC).", "r²SCAN+rVV10 single point with independent-particle optics (66 atoms, 48 k-points, 1 k-point for the optics, 105 empty bands): 33 s on 16 vCPUs (AMD EPYC).", "Together these used 48 vCPU-minutes."]}}